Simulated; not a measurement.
{"formula": "Ce2OCl3", "space_group": "C2/m", "property": "electric field gradients and quadrupole couplings", "method": {"name": "r²SCAN+U (U = 1 eV on Ce)", "program": "dft", "known_error": "In our tests on 74 crystals, none a known magnet or with a U, 83 quadrupole couplings lay typically 10% from the measured ones, but small ones can be far off, and in four salts with nearly degenerate d orbitals Fe's Mössbauer splittings were mostly 1.6 to 3 times too large."}, "notes": ["The gradients are for atoms at rest. Vzz is the tensor's principal value of largest size. A coupling is the size of eQVzz/h, for the isotope's tabulated quadrupole moment Q (Stone, IAEA, INDC(NDS)-0833, 2021). A site's number counts its element's sites in the structure's order.", "Spin–orbit coupling is left out, which can move the gradients at and beside Ce. In our tests it moved some heavy elements' by next to nothing, and Bi's in Bi₂Se₃ by over half.", "The gradients are those of the magnetic state, whose order, uneven filling of the orbitals or slight distortion can give a site a gradient or an asymmetry that the structure's symmetry forbids. Where it makes a site's atoms differ, the largest is given. An NQR line leaves out the hyperfine field of that order, which would split it.", "The remaining notes are on the crystal's structure and ground state.", "In our tests on UO₂, CeO₂ and CeF₃, the gap in r²SCAN+U was about 1 to 3 eV too narrow (against the measured gaps in Chen and Kaltsoyannis, J. Phys. Chem. C 126, 11426, 2022; Lukens et al., Chemical Science, 2023; and Itoh et al., Journal of Luminescence, 2009).", "r²SCAN+U can choose the wrong magnetic order, or give one to a crystal that really has none."], "caution": "Some of these results are doubtful; see the notes after them.", "structure": {"cell": {"a": 15.81, "b": 4.109, "c": 10.516, "beta": 117.33}, "sites": [["Ce", "4i", 0.0901, 0, 0.4487], ["Ce", "4i", 0.3678, 0, 0.2093], ["O", "4i", 0.0796, 0, 0.6666], ["Cl", "4i", 0.1622, 0, 0.0107], ["Cl", "4i", 0.2675, 0, 0.3823], ["Cl", "4i", 0.4472, 0, 0.7692]], "relaxed_in": "r²SCAN+U (U = 1 eV on Ce)", "starting_structure": "a calculated one from the Alexandria database"}, "values": {"sites": {"Ce1": {"Vzz_1e21_V_per_m2": null}, "Ce2": {"Vzz_1e21_V_per_m2": null}, "O": {"Vzz_1e21_V_per_m2": 0.65, "asymmetry": 0.68, "isotope": "17O", "quadrupole_coupling_size_MHz": 0.405, "highest_NQR_line_MHz": 0.113}, "Cl1": {"Vzz_1e21_V_per_m2": -2.47, "asymmetry": 0.3, "Vzz_axis": "at 60° to its shortest bond (to Ce)", "isotope": "35Cl", "quadrupole_coupling_size_MHz": 4.88, "highest_NQR_line_MHz": 2.48}, "Cl2": {"Vzz_1e21_V_per_m2": 2.99, "asymmetry": 0.52, "Vzz_axis": "towards a neighbouring Ce", "isotope": "35Cl", "quadrupole_coupling_size_MHz": 5.9, "highest_NQR_line_MHz": 3.08}, "Cl3": {"Vzz_1e21_V_per_m2": -0.65, "asymmetry": 0.23, "Vzz_axis": "at 47° to its shortest bond (to Ce)", "isotope": "35Cl", "quadrupole_coupling_size_MHz": 1.29, "highest_NQR_line_MHz": 0.652}}}, "ground_state": {"method": "r²SCAN+U", "program": "dft", "energy_above_hull_meV_per_atom": 2, "magnetic_order": "antiferromagnetic"}, "notes_on_the_results": {"notes": ["In 10²¹ V/m², Vzz comes out as +6.11 (asymmetry 0.64) at Ce1 and +10.2 (asymmetry 0.98) at Ce2. That isn't given as a value, since the f shell may be partly filled, and this calculation can't be relied on for which of its orbitals are filled.", "By Löwdin's projections, Cl1's p orbital along the axis of Vzz holds 1.86 electrons, and the two across it 1.81 each on average; Cl2's p orbital along the axis of Vzz holds 1.78 electrons, and the two across it 1.83 each on average; Cl3's p orbital along the axis of Vzz holds 1.81 electrons, and the two across it 1.80 each on average. These counts move charge from anions to cations, so they compare only between sites with like neighbours, and to about 0.03 electron. In our tests an imbalance of under 0.2 electron followed the gradient poorly.", "Where the asymmetry is near 1, Vzz's sign and axis say little.", "The remaining notes are on the crystal's structure and ground state.", "The electrons with a U may settle in several states, and this is the lowest that a search found in this cell."]}, "run_times": {"this_property": ["r²SCAN+U single point with electric field gradients (12 atoms, 144 k-points, spin-polarised): 2.8 min on 16 vCPUs (Intel Xeon).", "r²SCAN+U single point (12 atoms, 144 k-points, spin-polarised): 2.5 min on 16 vCPUs (Intel Xeon).", "Together these used 85 vCPU-minutes."]}}